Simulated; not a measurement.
{"formula": "BiTeI", "space_group": "P3m1", "property": "a U for most anions' p and metals' d shells, and the gap", "method": {"name": "ACBN0, starting from the crystal as relaxed in r²SCAN+rVV10", "program": "Octopus 16.4; Quantum ESPRESSO 7.5", "run_in": "PBEsol+U by ACBN0", "as_run": ["Octopus calculated a U, less its J, for each shell below, from its own orbitals and occupations by ACBN0, self-consistently in PBEsol, without spin or spin–orbit coupling and with no atom moved."], "by_quantity": ["band gap: PBEsol with ACBN0's U's"], "in_general": "ACBN0 gives most anions' p shells and most metals' filled or filling d shells a U, from their Hartree–Fock energy, self-consistently in PBEsol without spin–orbit coupling. Its orbitals aren't orthogonalised, which can change gaps by 1 eV. A magnet starts from its ground state's order, and its orbitals' states aren't searched. On 67 crystals, four magnetic, our tests missed measured gaps by 0.5 eV on average, and by up to 2.4. Octopus calculates the U's and the bands, and Quantum ESPRESSO checks the gap with the same U's. Our own scripts read the gaps from them.", "caveats": ["It is sometimes given in P3, a subgroup of this structure's P3m1."]}, "notes": ["Octopus calculated a U, less its J, for each shell below, from its own orbitals and occupations by ACBN0, self-consistently in PBEsol, without spin or spin–orbit coupling and with no atom moved.", "The band edges were sought on the k-mesh, and at the ground state's own edges and nearest valleys."], "values": {"band_gap_by_ACBN0_in_eV": 1.31, "mean_U_of_the_most_electronegative_anion's_p_shell_by_ACBN0_in_eV": 1.4}, "structure": {"cell": {"a": 4.357, "c": 7.012}, "sites": [["Bi", "1a", 0, 0, 0], ["Te", "1b", "1/3", "2/3", 0.2426], ["I", "1c", "2/3", "1/3", 0.7005]], "relaxed_in": "r²SCAN+rVV10", "starting_structure": "a calculated one from the Materials Project"}, "notes_on_the_results": {"notes": ["Hubbard U: Bi 5d 15.60, I 5p 1.38 and Te 5p 0.86 eV. No other shell gets one. A state counts towards a U by its share on that shell, so the U is smaller, often by half, where the shell's band mixes with another.", "Band gap: those U's give 1.31 eV (Quantum ESPRESSO, which checks it, gives 1.31 eV). It is indirect, and the least direct one is 1.37 eV. In plain PBEsol, on the same structure, the gap is 1.16 eV."]}, "run_times": {"this_calculation": ["Octopus, PBEsol ACBN0 self-consistent DFT+U ground state with a second run without U (3 atoms, 32 k-points, 26×26×42 real-space grid): 2.0 min on 16 vCPUs (AMD EPYC)."]}}